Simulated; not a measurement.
{"formula": "BaMo2(P2O7)2", "space_group": "C2/c", "property": "electronic permittivity and Born charges", "method": {"name": "HSE06 perturbation theory, with the ions held, on the structure from r²SCAN+U (U = 2.7 eV on Mo), in its magnetic order and averaged over that order's domains", "program": "dft", "known_error": "In our tests of HSE06 on 15 magnetic insulators, beside four in which it gave no value or didn't finish, the electronic permittivity was typically 6% from the measured one, and no crystal's mean error was much over 10%, except in two compounds of Eu, whose values were 20 and 51% too high, but no tested crystal had a moment on a 4d or 5d metal."}, "notes": ["The indices and the reflectance, at normal incidence, hold well below the gap and above the vibrations, and the polarisability is by Clausius and Mossotti's relation. A single permittivity is a mean over directions, and the single index and the reflectance follow from the mean electronic permittivity. The principal indices are listed lowest first, and the birefringence is their spread.", "Tensors have x along a and y in the plane of a and b, and a Born tensor is that of the atom at its site's listed position, with a row for each direction of the field. An element's sites are numbered in the structure's order.", "The structure's stability wasn't tested in HSE06.", "The remaining notes are on the crystal's structure and ground state.", "The gap in r²SCAN+U may be too narrow, but a U on Mo or W can also open a gap in a crystal that is really a metal.", "r²SCAN+U can choose the wrong magnetic order, or give one to a crystal that really has none."], "caution": "The crystal's structure or ground state is in some doubt; see the notes after the results.", "values": {"electronic_permittivity": 2.96, "refractive_index": 1.72, "principal_refractive_indices": [1.71, 1.714, 1.74], "birefringence": 0.03, "reflectance_below_the_gap": 0.07, "electronic_polarisability_Å3_per_formula_unit": 26.3, "electronic_permittivity_tensor": [[3.01, 0, -0.04], [0, 2.92, 0], [-0.04, 0, 2.96]], "born_charges_e": [{"site": "Ba", "mean": 2.74, "tensor": [[2.94, -0.09, 0.13], [-0.04, 2.89, -0.11], [0.03, -0.08, 2.39]]}, {"site": "Mo1", "mean": 3.69, "tensor": [[3.92, 0.3, 0.13], [0.17, 3.82, -0.38], [-0.1, 0.3, 3.33]]}, {"site": "Mo2", "mean": 3.45, "tensor": [[3.31, 0, -0.6], [0, 3.15, 0], [-0.28, 0, 3.9]]}, {"site": "P1", "mean": 3.8, "tensor": [[3.49, 0.08, 0.21], [0.64, 4.06, -0.39], [-0.21, 0.61, 3.86]]}, {"site": "P2", "mean": 3.9, "tensor": [[4.4, -0.06, -0.19], [0.19, 3.12, -0.2], [0.29, -0.11, 4.17]]}, {"site": "O1", "mean": -1.87, "tensor": [[-1.23, -0.31, -0.04], [-0.43, -3.24, -0.08], [0.01, -0.32, -1.12]]}, {"site": "O2", "mean": -1.77, "tensor": [[-1.6, -0.33, 0.17], [-0.27, -2.05, 0.63], [0.29, 0.95, -1.66]]}, {"site": "O3", "mean": -1.71, "tensor": [[-0.95, -0.01, 0.16], [-0.08, -1.5, 0.92], [0.26, 0.61, -2.68]]}, {"site": "O4", "mean": -1.84, "tensor": [[-1.65, -0.13, -0.85], [-0.23, -1.14, 0.07], [-0.89, 0.14, -2.74]]}, {"site": "O5", "mean": -1.86, "tensor": [[-2.62, -0.21, 1.19], [-0.25, -1.12, 0.36], [0.97, 0.35, -1.85]]}, {"site": "O6", "mean": -1.74, "tensor": [[-2.73, -0.53, 0.32], [-0.32, -1.36, -0.05], [0.29, -0.02, -1.12]]}, {"site": "O7", "mean": -1.85, "tensor": [[-2.19, -0.76, -0.79], [-0.8, -1.68, -0.37], [-0.83, -0.53, -1.67]]}]}, "structure": {"cell": {"a": 10.884, "b": 10.68, "c": 9.871, "beta": 103.68}, "sites": [["Ba", "4c", 0.25, 0.25, 0], ["Mo", "4a", 0, 0, 0], ["Mo", "4e", 0, 0.4507, 0.25], ["P", "8f", 0.055, 0.3086, 0.5588], ["P", "8f", 0.2239, 0.0454, 0.301], ["O", "8f", 0.0154, 0.1783, 0.5937], ["O", "8f", 0.0379, 0.402, 0.9018], ["O", "8f", 0.0632, 0.3193, 0.4093], ["O", "8f", 0.1342, 0.0859, 0.1659], ["O", "8f", 0.1622, 0.0131, 0.4182], ["O", "8f", 0.1851, 0.4405, 0.2125], ["O", "8f", 0.1917, 0.3291, 0.6609]], "relaxed_in": "r²SCAN+U (U = 2.7 eV on Mo)", "starting_structure": "a measured one from the Crystallography Open Database"}, "ground_state": {"method": "r²SCAN+U", "program": "dft", "energy_above_hull_meV_per_atom": 0, "magnetic_order": "ferrimagnetic", "kind_of_order_is_decided_in_this_method": false}, "notes_on_the_results": {"notes": ["The remaining notes are on the crystal's structure and ground state.", "The magnetic order is undecided, since the lowest states are too close to rank with confidence.", "The gap depends on the order: in r²SCAN+U and on the same k-points, another state, with opposed spins and no net moment, has a gap that is 0.08 eV wider."]}, "run_times": {"this_property": ["HSE06 single point (42 atoms, 9 k-points, spin-polarised): 39 s on 16 vCPUs (AMD EPYC).", "HSE06 DFPT permittivity and Born charges with their ground state (42 atoms, 9 k-points, further k-points of its own for the field's response, spin-polarised): 10 min on 32 vCPUs (Intel Xeon).", "Together these used 5.7 vCPU-hours."]}}